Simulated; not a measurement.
{"formula": "Y6NiS5", "space_group": "C2/m", "property": "electric field gradients and quadrupole couplings", "method": {"name": "r²SCAN", "program": "our DFT code", "known_error": "In our tests on 74 crystals, 83 quadrupole couplings of various elements lay typically 10% from the measured ones, and within 25% four times in five, though small ones can be far off."}, "notes": ["The gradients are for atoms at rest. Vzz is the tensor's principal value of largest size. A coupling is the size of eQVzz/h, for the isotope's tabulated quadrupole moment Q (Stone, IAEA, INDC(NDS)-0833, 2021). A site's number counts its element's sites in the structure's order.", "The gradient at Ni is less sure than the known error says. In our repeats of gradients over 0.3 × 10²¹ V/m² that passed our other checks, our DFT code's and VASP's sizes differed by over a quarter at 17 of 48 sites of Ni and 12 of 44 of Ir, against 4% of all others."], "caution": "Some of these results are doubtful; see the notes after them.", "structure": {"cell": {"a": 6.821, "b": 11.805, "c": 6.805, "beta": 109.74}, "sites": [["Y", "4i", 0.241, 0, 0.756], ["Y", "8j", 0.2398, 0.1606, 0.2406], ["Ni", "2a", 0, 0, 0], ["S", "2d", 0, 0.5, 0.5], ["S", "4g", 0, 0.3342, 0], ["S", "4h", 0, 0.1739, 0.5]], "relaxed_in": "r²SCAN", "starting_structure": "a calculated one from the Alexandria database"}, "values": {"sites": {"Y1": {"Vzz_1e21_V_per_m2": -4.45, "asymmetry": 0.07}, "Y2": {"Vzz_1e21_V_per_m2": -4.05, "asymmetry": 0.03}, "Ni": {"Vzz_1e21_V_per_m2": 1.77, "asymmetry": 0.95, "isotope": "61Ni", "quadrupole_coupling_size_MHz": 6.94, "highest_NQR_line_MHz": 3.96}, "S1": {"Vzz_1e21_V_per_m2": 2.18, "asymmetry": 0.48, "Vzz_axis": "towards a neighbouring Y", "isotope": "33S", "quadrupole_coupling_size_MHz": 3.65, "highest_NQR_line_MHz": 1.89}, "S2": {"Vzz_1e21_V_per_m2": 0.57, "asymmetry": 0.24, "Vzz_axis": "at 57° to its shortest bond (to Y)", "isotope": "33S", "quadrupole_coupling_size_MHz": 0.955, "highest_NQR_line_MHz": 0.482}, "S3": {"Vzz_1e21_V_per_m2": -1.27, "asymmetry": 0.19, "Vzz_axis": "at 13° to its shortest bond (to Y)", "isotope": "33S", "quadrupole_coupling_size_MHz": 2.13, "highest_NQR_line_MHz": 1.07}}}, "ground_state": {"method": "r²SCAN", "program": "our DFT code", "energy_above_hull_meV_per_atom": 0, "magnetic_order": "none"}, "notes_on_the_results": {"notes": ["By Löwdin's projections, S1's p orbital along the axis of Vzz holds 1.57 electrons, and the two across it 1.60 each on average; S2's p orbital along the axis of Vzz holds 1.59 electrons, and the two across it 1.58 each on average; S3's p orbital along the axis of Vzz holds 1.60 electrons, and the two across it 1.58 each on average. These counts move charge from anions to cations, so they compare only between sites with like neighbours, and to about 0.03 electron. In our tests an imbalance of under 0.2 electron followed the gradient poorly.", "At Y1, Y2 and Ni, a coarser mesh of k-points may change the gradient by up to a quarter, or by 0.04 × 10²¹ V/m² where it is small.", "Where the asymmetry is near 1, Vzz's sign and axis say little."]}, "run_times": {"this_property": ["Our DFT code, r²SCAN single point with electric field gradients, 2 runs (12 atoms): 14 s (360 k-points) and 26 s (720 k-points) on 16 vCPUs (AMD EPYC).", "Our DFT code, r²SCAN single point (12 atoms, 360 k-points): 24 s on 16 vCPUs (AMD EPYC).", "Together these used 17 vCPU-minutes."]}}